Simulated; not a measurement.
{"formula": "SrCa2Te3", "space_group": "Immm", "property": "point defect", "of": {"defect": "I on Te's site", "site": ["Te", "4j", 0.5, 0, 0.1738]}, "method": {"name": "HSE06 supercell at one k-point, with the atoms held where r²SCAN+rVV10 left them after a search in PBEsol, and corrected for its size", "program": "VASP 6.6.1, with our DFT code for the band gap and the permittivities, and pydefect 0.10.1 for the correction"}, "notes": ["Charges from +1 to −1 were calculated, in a supercell of 48 atoms whose images lie 11.2 Å apart. There, at one mean-value k-point, away from Γ, VASP relaxed eleven defect structures with PBEsol, and then, with r²SCAN+rVV10, the best at each charge that the defect held. A relaxation stops, often at its first step in the second functional, once it is predicted to gain under 4 meV more in the first or 8 meV in the second, and that gain is counted. One that runs out of steps may have up to 50 meV left. The size correction (after Kumagai and Oba) uses a static permittivity of 11.0 to 11.6 by axis. Of two sites it is on the one that is lowest at a charge of +1, by 0.08 eV in PBEsol. Its other charges were started only there, and on another site its levels may differ.", "Only the nearest neighbours are listed, so longer bonds may be left out.", "A shallow level's depth isn't the hybrid's own, since the model takes its mass and permittivity from the study in r²SCAN.", "The remaining notes are on the crystal's structure and ground state.", "The gap in r²SCAN+rVV10 is typically 20 to 30% too narrow, by our tests.", "With spin–orbit coupling a gap in r²SCAN+rVV10 is usually too narrow, so it needn't be nearer the real one than the gap without."], "caution": "Some of these results are doubtful; see the notes after them.", "structure": {"cell": {"a": 4.561, "b": 6.472, "c": 13.688}, "sites": [["Sr", "2a", 0, 0, 0], ["Ca", "4i", 0, 0, 0.3345], ["Te", "2d", 0.5, 0, 0.5], ["Te", "4j", 0.5, 0, 0.1738]], "relaxed_in": "r²SCAN+rVV10", "starting_structure": "a calculated one from the Alexandria database"}, "values": {"host_band_gap_eV": 2.33, "stable_charges": [1, 0], "further_charges_may_be_stable": true, "transition_levels": [{"charges": "+1/0", "above_valence_band_eV": 2.29, "below_conduction_band_eV": 0.04, "kind": "shallow donor"}]}, "ground_state": {"method": "r²SCAN+rVV10", "program": "our DFT code", "energy_above_hull_meV_per_atom": 11, "magnetic_order": "none"}, "notes_on_the_results": {"notes": ["VASP then ran HSE06 on two of the defect's structures and on the perfect cell, with the atoms held. Those are the states that were stable in r²SCAN or might become so, and the hybrid hasn't tested any other charge. The valence-band top is the perfect cell's highest level, moved by r²SCAN's step from its k-point to the true top, and the gap of 2.3 eV is HSE06's by our DFT code. These values leave out spin–orbit coupling, which narrows the ground state's gap by 0.27 eV.", "As the Fermi level rises through the gap, the defect's charge goes from +1 to 0. (+1/0) is shallow: no deeper state of its electron was found, and a hydrogen-like model with a calculated band mass of 0.36 free-electron masses binds it by roughly 0.039 eV. No negative state was found to be stable in the gap.", "Counting from the valence-band top, the study from r²SCAN+rVV10's energies, in the same gap, has (+1/0) shallow, about 0.039 eV from the conduction-band bottom by a hydrogen-like model.", "At a charge of +1, it has 4 Ca at 3.31 to 3.38 Å and 2 Sr at 3.42 Å, where Te had 4 Ca at 3.17 to 3.24 Å and 2 Sr at 3.30 Å.", "In HSE06 some of the charge is in a band at a charge of 0, so that state is left out.", "At a charge of −1 the extra electrons spread widely from each of the search's usual starting structures that settled in PBEsol, whose conduction band lies too low. So four distorted starting structures were relaxed again at a k-point where that band lies 0.68 eV higher. None gave a settled structure with those electrons localised in the gap. A DX centre isn't ruled out.", "These further numbers aren't settled. A state at a charge of 0 isn't counted, since some of the charge is in a band. If it is counted, then by HSE06's own states, at +1 and 0, (+1/0) lies 0.02 eV inside the conduction band. The energy of so spread an electron depends on the cell. At its one k-point, the perfect crystal's lowest empty level lies 0.26 eV above the conduction-band bottom, and the electron gains up to 0.08 eV by exchange with itself."], "on_the_method": {"known_error": "Twenty donors' levels were 0.13 eV from measured ones on average, but the eight deeper than 0.1 eV were 0.3 off and the worst 1.2."}}, "run_times": {"this_property": ["Our DFT code, r²SCAN single point, 2 runs (6 atoms): 6 s (48 k-points) and 11 s (192 k-points) on 4 vCPUs (AMD EPYC).", "Our DFT code, r²SCAN single point with band energies, 3 runs (6 atoms, 48 k-points): from 11 s (bands at 18 k-points) to 15 s (bands at 38 k-points) on 4 vCPUs (AMD EPYC), summing to 39 s.", "Our DFT code, HSE06 single point with band energies (6 atoms, 48 k-points, bands at 2 k-points): 47 s on 16 vCPUs (Intel Xeon).", "Our DFT code, r²SCAN single point with band energies (6 atoms, 135 k-points, bands at 4 k-points): 7 s on 4 vCPUs (Intel Xeon).", "Our DFT code, r²SCAN DFPT Γ-point phonons, permittivity and Born charges with their ground state (6 atoms, 72 k-points, further k-points of its own for the field's response): 32 s on 16 vCPUs (Intel Xeon).", "pydefect, finite-size charge corrections, 11 runs: 2 to 3 s each on 4 vCPUs (AMD EPYC), summing to 29 s.", "Its runs, timed or not, include those on the perfect crystal, and the semilocal search for the defect's structures."]}}